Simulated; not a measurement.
{"formula": "SrLa2C", "space_group": "P-3m1", "property": "electric field gradients and quadrupole couplings", "method": {"name": "r²SCAN", "program": "dft", "known_error": "In our tests on 74 crystals, none a known magnet or with a U, 83 quadrupole couplings lay typically 10% from the measured ones, but small ones can be far off, and in four salts with nearly degenerate d orbitals Fe's Mössbauer splittings were mostly 1.6 to 3 times too large."}, "notes": ["The gradients are for atoms at rest. Vzz is the tensor's principal value of largest size. A coupling is the size of eQVzz/h, for the isotope's tabulated quadrupole moment Q (Stone, IAEA, INDC(NDS)-0833, 2021).", "The gradients are those of the magnetic state, whose order, uneven filling of the orbitals or slight distortion can give a site a gradient or an asymmetry that the structure's symmetry forbids. Where it makes a site's atoms differ, the largest is given. An NQR line leaves out the hyperfine field of that order, which would split it."], "caution": "Some of these results are doubtful; see the notes after them.", "values": {"sites": {"Sr": {"Vzz_1e21_V_per_m2": -4.35, "asymmetry": 0.0, "isotope": "87Sr", "quadrupole_coupling_size_MHz": 32.1, "highest_NQR_line_MHz": 5.34}, "La": {"Vzz_1e21_V_per_m2": -4.18, "asymmetry": 0.0, "Vzz_axis": "along c", "isotope": "139La", "quadrupole_coupling_size_MHz": 20.8, "highest_NQR_line_MHz": 4.46}, "C": {"Vzz_1e21_V_per_m2": 0.25, "asymmetry": 0.0}}}, "structure": {"cell": {"a": 3.883, "c": 10.442}, "sites": [["Sr", "1a", 0, 0, 0], ["La", "2d", "1/3", "2/3", 0.3639], ["C", "1b", 0, 0, 0.5]], "relaxed_in": "r²SCAN", "starting_structure": "a calculated one from the Alexandria database"}, "ground_state": {"method": "r²SCAN", "program": "dft", "energy_above_hull_meV_per_atom": null, "magnetic_order": "antiferromagnetic"}, "notes_on_the_results": {"notes": ["At Sr and C, a coarser mesh of k-points may change the gradient by up to a quarter, or by 0.04 × 10²¹ V/m² where it is small.", "The remaining notes are on the crystal's structure and ground state.", "Each spin is spread over several atoms or lies between them. The spin density's absolute value adds up to 1.04 μB per formula unit, and the moments within atomic spheres, without their signs, to 0.04. The state that counts as parallel spins has a net moment of 0.19 μB per formula unit, though part of that state's own spin density is opposed, so that its absolute value adds up to 0.53. DFT often gives a metal weak moments that the real one lacks, so this one's may not be real."]}, "run_times": {"this_property": ["r²SCAN single point with electric field gradients, 2 runs (4 atoms, spin-polarised): 8.6 min (3,087 k-points) and 34 min (9,000 k-points) on 4 vCPUs (Intel Xeon).", "r²SCAN single point with electric field gradients, 2 runs (4 atoms, spin-polarised): 8.6 min (3,087 k-points) and 14 min (9,000 k-points) on 16 vCPUs (Intel Xeon).", "Together these used 9.0 vCPU-hours."]}}